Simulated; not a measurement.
{"formula": "Mg4RhIn3", "space_group": "P4/mmm", "property": "relaxed structure and formation energy", "method": {"name": "r²SCAN", "program": "dft", "known_error": "On alloys and other crystals with few anions or none in our tests, it missed measured formation enthalpies by 0.05 eV per atom and volumes by 1.5% on average. Its competing phases and elements may have used any of our builds. Put on one zero, their energies agreed within 0.13 meV per atom in nine of ten, but about one magnetic run in fifty ended in another state."}, "notes": ["A learned potential took the relaxation's first steps, and DFT finished it. No distortion of lower symmetry was looked for, except any that an order of spins or orbitals brings, so the crystal may be unstable against one.", "The hull is built from a list of measured and predicted phases of these elements, in the same method. Most of those were relaxed by a learned potential and then loosely by DFT, which in a few left the potential's cell as it was.", "In our tests the cohesive energies of 22 transition metals missed by 0.4 eV per atom on average, and a compound carries its elements' errors in proportion.", "The states at the Fermi level are averaged over about 0.1 eV.", "A label such as Mg1 counts that element's sites, in the structure's order.", "The formation energy is relative to hcp Mg, fcc Rh and tetragonal In.", "Our list of phases has no other structure of this formula, so none was compared."], "structure": {"cell": {"a": 3.22, "c": 15.809}, "sites": [["Mg", "2g", 0, 0, 0.0899], ["Mg", "2g", 0, 0, 0.3615], ["Rh", "1c", 0.5, 0.5, 0], ["In", "1d", 0.5, 0.5, 0.5], ["In", "2h", 0.5, 0.5, 0.2258]], "relaxed_in": "r²SCAN", "before_relaxation": {"source": "a calculated one from the Alexandria database", "space_group": "P4/mmm", "cell": {"a": 3.372, "c": 14.619}, "sites": [["Mg", "2g", 0, 0, 0.0942], ["Mg", "2g", 0, 0, 0.362], ["Rh", "1c", 0.5, 0.5, 0], ["In", "1d", 0.5, 0.5, 0.5], ["In", "2h", 0.5, 0.5, 0.2266]]}}, "values": {"formation_energy_eV_per_atom": -0.248, "energy_above_hull_meV_per_atom": 39, "cohesive_energy_eV_per_atom": 2.68, "band_gap_eV": 0.0, "states_at_fermi_level_per_eV_per_atom": 0.36, "unenhanced_sommerfeld_coefficient_mJ_per_K2_per_mol_of_atoms": 0.86, "density_g_per_cm3": 5.52, "volume_Å3_per_atom": 20.49, "magnetic_order": "none", "dimensions_of_bonding": 3, "is_polar": false, "nearest_neighbours_Å": {"Mg–Rh": 2.68, "Mg–In": 3.13}, "neighbours": {"Mg1": "4 Rh at 2.68 Å, 5 Mg (1 at 2.84 and 4 at 3.22 Å) and 4 In at 3.13 Å", "Mg2": "8 In (4 at 3.13 and 4 at 3.16 Å) and 4 Mg at 3.22 Å [cuboctahedron]", "Rh": "8 Mg at 2.68 Å [cube]", "In1": "8 Mg at 3.16 Å and 4 In at 3.22 Å [cuboctahedron]", "In2": "8 Mg at 3.13 Å and 4 In at 3.22 Å"}, "shortest_distances_of_other_pairs_Å": {"Rh–Rh": 3.22, "Rh–In": 3.57}, "lowest_mixture_of_other_formulas": [{"formula": "Mg3RhIn", "space_group": "Cmcm", "share_of_atoms": 0.417, "formation_energy_eV_per_atom": -0.377, "structure_is_by_analogy": true}, {"formula": "MgIn", "space_group": "P4/mmm", "share_of_atoms": 0.333, "formation_energy_eV_per_atom": -0.136, "structure_is_from": "the Materials Project"}, {"formula": "Mg2RhIn3", "space_group": "Pmma", "share_of_atoms": 0.25, "formation_energy_eV_per_atom": -0.337, "structure_is_by_analogy": true}], "energy_above_that_mixture_meV_per_atom": 39}, "notes_on_the_results": {"notes": ["No lower state came from starting with parallel or opposed spins."]}, "run_times": {"relaxation_and_ground_state": ["The learned potential PET-MAD, first guess at the structure, which DFT may not use (8 atoms): 24 s on 4 vCPUs (Intel Xeon).", "r²SCAN single point, 8 runs: from 7 s (8 atoms, 50 k-points, spin-polarised) to 20 s (16 atoms, 128 k-points, spin-polarised, light settings) on 4 vCPUs, summing to 1.9 min.", "r²SCAN single point (16 atoms, 128 k-points, spin-polarised, light settings): 10 s on 16 vCPUs (AMD EPYC).", "r²SCAN relaxation (8 atoms, 256 k-points, 5 steps): 17 s on 4 vCPUs (AMD EPYC).", "r²SCAN relaxation (8 atoms, 512 k-points, 6 steps): 9 s on 16 vCPUs (AMD EPYC).", "r²SCAN single point with band energies (8 atoms, 288 k-points, bands at 145 k-points): 20 s on 4 vCPUs (AMD EPYC).", "Together these used 17 vCPU-minutes."]}}